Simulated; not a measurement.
{"property": "capture of carriers at a defect's level", "host": "wurtzite ZnO", "formula": "ZnO", "space_group": "P6_3mc", "defect": "Cu on a site of Zn", "symbol": "Cu_Zn", "level": "(+1/0)", "series": ["Capture at the levels of Cu_Zn in wurtzite ZnO", "Capture at the (+1/0) level of Cu_Zn in wurtzite ZnO, alone and with a neighbouring defect", "Capture at the (+1/0) level of defects on a site of Zn in wurtzite ZnO", "Capture at the (+1/0) level of Cu on a cation's site, in several hosts"], "method": "Every value is calculated by DFT, and not measured, in our plane-wave PAW DFT code. Each is under its method's name: the screened hybrid HSE06; DD-r²SCAN, which is r²SCAN with a share of 1/ε∞ = 0.229 of unscreened exact exchange; the middle-range hybrid HISS; or plain r²SCAN, whose gap is too narrow. The cell has 140 sites, on r²SCAN's lattice, with one mean-value k-point and smooth cutoffs centred on 510 eV (HSE06 and HISS) and 540 eV (DD-r²SCAN and r²SCAN). Each charge's start came from a search of many sites, shapes and spins in r²SCAN and HSE06, on an earlier build. HSE06 relaxed those starts. To find two states that a downhill path joins, one charge's structure is then given the other charge and relaxed. Each method relaxed both states at those spins, and followed each along the line through the minima, with closed shells kept unpolarised. Lower electronic states were searched for at both minima's structures, and not at the other points. The points take a looser SCF tolerance than the default, which moved a test's energy by under 0.2 meV. Where the carrier leaves its orbital on the defect, the difference of the two curves is extended as a straight line. Levels have Kumagai and Oba's correction (Phys. Rev. B 89, 195205), and count from that method's own band edges. The ions beyond the cell are added, as a second vibration that a point charge displaces, to the relaxation energies, Huang–Rhys factors, light, barriers and cross-sections. Cross-sections follow Alkauskas, Yan and Van de Walle (Phys. Rev. B 90, 075202), on each method's anharmonic curves. All take HSE06's electron–phonon coupling with the bands within 26 meV of the edge, uncorrected for the cell's charge, and a point charge's Sommerfeld factor at HSE06's harmonic mean mass. That analysis is by our own code. There is no spin–orbit coupling, dispersion term, vibrational entropy or narrowing of the gap by vibrations.", "lab_check": {"result": "This kind missed most of the marks that were set before it was compared with measurements. Only its levels passed. The figures are HSE06's, mostly for Si, Ge and GaN, and no gate oxide or silicon nitride was checked.", "levels": "Passed in HSE06 and DD-r²SCAN, and missed in the other two. 55 of 57 were found, and missed by 0.13 eV on average (10% of the gap), and by up to 0.67. DD-r²SCAN's missed by 0.13, HISS's by 0.18 and r²SCAN's by 0.28. Differences within a host missed by 0.14 eV, which is 90% of their mean size, though those over 0.2 eV had the right sign in 93% of pairs. The only three in oxides (Ga₂O₃ and ZnO) were all about 0.4 eV too shallow (34 to 71% of their depth). HSE06's gaps of GaN and AlN are 8% too narrow, and the other hybrids' 5 to 16% too wide. Oxides' gaps may be further off.", "relaxation_energies": "Missed. 20 were too large by 0.17 eV on average (53% of the measured mean), as an offset and not a factor, and the other hybrids' were larger still. In GaN about 0.07 eV of that comes from how the measured ones are defined. Changes within a host were good to 28%, and those over 0.1 eV had the right sign in 96% of pairs. Ten phonon energies were 37% too low, largely as they leave out the ions beyond the cell.", "light": "Missed. All 16 energies were too low, by 0.45 eV on average (17%; DD-r²SCAN's missed by 12% and HISS's by 11%) and by up to 1.3 in ZnO, though changes over 0.2 eV within a host all had the right sign. Ten widths in GaN were within 11% on average, but their order was unreliable.", "cross_sections": "Missed badly. 30 of 44 got a value. The 16 that release under three times their relaxation energy were off by a median factor of 10, and by up to 10⁵. The other 14 were off by a median factor of about 6,000, and by up to 10¹⁰ or more, nearly all too low, as were all 7 at attractive centres.", "barriers": "Missed. The cross-sections' own had a value for only 11, which missed by 0.02 eV on average, or as much as their size. Of the 16 classical barriers on the curves, 8 were under 0.1 eV, and the rest were 0.12 to 2.3 eV. So a high barrier or a small cross-section here doesn't show that the real capture is slow."}, "known_error": "A random sample, of 69 levels of 25 defects, was repeated in HSE06 in a cell about twice as large, at one k-point. In gaps over 2 eV the levels moved by 0.3% of the gap on average, the relaxation energies by 1.5% of their mean and the barriers by 5% of theirs. In narrower gaps those were 1.3%, 7% and 27%, the last mostly in a few cases. Cross-sections typically moved under twofold, but at worst by over 10⁵ (in Ge). By the later, fuller set of those repeats, about one in nine distances between the minima, and one in seven Huang–Rhys factors, moved by 10% or more. Searching 26 crossings in all coordinates changed their barriers by about 20% of their mean, and lowered 5 by over 0.1 eV. In a small cell, VASP's HSE06 repeated 172 sums of the two relaxation energies to 0.3% of their mean in the wider gaps, and to 0.5% in the narrower. In one more it ended in another electronic state, and was 55% higher. A barrier that rests on an extended curve is rough. Searching 61 defects again, with three times the random moves, found a lower state at 7 of their 183 stable charges (4%).", "definitions": "Q is the mass-weighted distance along the straight line from the higher charge's minimum (x = 0) to the lower's (x = 1). A charge's relaxation energy is its energy at the other's structure above its own minimum. Its phonon energy is from the cell's curvature along Q about that minimum, and its Huang–Rhys factor counts the phonons in its relaxation. A barrier on the curves is the least classical energy at which the two states meet, with the carrier at its band's edge. Tunnelling or a crossing off the line can make a real activation energy far lower, and a repulsive centre's field adds to it. Marcus's is (released − λ)²/4λ, for the mean relaxation energy λ, where the two are within twofold. A capture is inverted if it releases more than the final charge's relaxation energy. Light's energies are vertical ones, between the level and that band's edge. They're given where they lie in the gap and both charges keep the carrier on the defect, and don't show that it glows. A width is at half height, for a Gaussian. It takes one vibration along the line for all those in the cell, and so is narrower than they would give wherever soft and stiff ones both take part. A cross-section is for direct capture by many phonons alone, into one final structure, and is the coefficient over √(3kT/m), with the density-of-states mass. It leaves out capture through excited or hydrogen-like states, other vibrations, Auger capture and light, so a real one can be far larger. The carrier is taken to be in its band, though many oxides trap holes by themselves. A host's atom between the sites, with an empty site beside it, has sometimes just swung aside by about 1 Å, with its bonds whole. A small v is a vacancy.", "notes_with_values_in_HSE06_unless_they_name_another_method": ["Some of these results are doubtful; see the notes after them."], "band_gap_eV": {"HSE06": 2.54, "DD-r²SCAN": 3.35, "HISS": 3.46, "r²SCAN": 1.26}, "level_above_valence_band_eV": {"HSE06": 0.18, "DD-r²SCAN": 0.55, "HISS": 0.26, "r²SCAN": 0.04}, "distance_between_the_minima_u½Å": {"HSE06": 1.8, "DD-r²SCAN": 1.84, "HISS": 1.64, "r²SCAN": 1.36}, "longest_move_of_an_atom_Å": {"HSE06": 0.15, "DD-r²SCAN": 0.15, "HISS": 0.14, "r²SCAN": 0.11}, "part_of_each_relaxation_energy_from_ions_beyond_the_cell_eV": 0.21, "states": [{"charge": 1, "net_spin_μB": 2, "structure_in_HSE06": "One Cu lies on a 4-fold site of Zn, with 4 O at 1.89 Å.", "relaxation_is_a_rough_one_from_an_extended_curve_in": "HSE06, DD-r²SCAN, HISS and r²SCAN", "relaxation_energy_eV": {"HSE06": 0.58, "DD-r²SCAN": 0.7, "HISS": 0.76, "r²SCAN": 0.36}, "phonon_energy_meV": {"HSE06": 35, "DD-r²SCAN": 38, "HISS": 44, "r²SCAN": 26}, "Huang_Rhys_factor": {"HSE06": 14.0, "DD-r²SCAN": 16.0, "HISS": 15.0, "r²SCAN": 8.8}}, {"charge": 0, "net_spin_μB": 1, "structure_in_HSE06": "One Cu lies on a 4-fold site of Zn, with 4 O at 1.89 to 2.00 Å.", "relaxation_energy_eV": {"HSE06": 0.72, "DD-r²SCAN": 0.83, "HISS": 0.89, "r²SCAN": 0.43}, "phonon_energy_meV": {"HSE06": 37, "DD-r²SCAN": 39, "HISS": 45, "r²SCAN": 31}, "Huang_Rhys_factor": {"HSE06": 17.0, "DD-r²SCAN": 19.0, "HISS": 18.0, "r²SCAN": 10.0}}], "electron_capture": {"reaction": "Cu_Zn(+1) + e⁻ → Cu_Zn(0)", "centre": "attractive", "energy_released_eV": {"HSE06": 2.36, "DD-r²SCAN": 2.8, "HISS": 3.2, "r²SCAN": 1.22}, "barrier_rests_on_an_extended_curve_in": "HSE06, DD-r²SCAN, HISS and r²SCAN", "Marcus's_barrier_eV": {"HSE06": 1.12, "DD-r²SCAN": 1.34, "HISS": 1.72, "r²SCAN": 0.43}, "emitted_light_eV": {"HSE06": 1.64, "DD-r²SCAN": 1.96, "HISS": 2.32, "r²SCAN": 0.79}, "its_width_at_0_K_eV": {"DD-r²SCAN": 0.47, "HISS": 0.52, "r²SCAN": 0.35}, "doubts_on_the_cross_section": "In HSE06 the capture releases over three times its relaxation energy, where one vibration gives far too little, and other routes usually take over. The coupling was taken at a minimum beyond the stretch over which the curves follow one orbital, so it may be another orbital's. An attractive centre often captures much faster through its hydrogen-like states.", "direct_multiphonon_cross_section_at_300_K_cm²": {"HSE06": "under 1e-24", "DD-r²SCAN": "under 1e-24", "HISS": "under 1e-24", "r²SCAN": 1.2e-19}, "in_HSE06": {"coupling_eV_per_u½Å": 0.0047, "coupling_taken_at": "Cu_Zn(+1)", "Sommerfeld_factor_at_300_K": 8.9}}, "hole_capture": {"reaction": "Cu_Zn(0) + h⁺ → Cu_Zn(+1)", "centre": "neutral", "energy_released_eV": {"HSE06": 0.18, "DD-r²SCAN": 0.55, "HISS": 0.26, "r²SCAN": 0.04}, "barrier_rests_on_an_extended_curve_in": "DD-r²SCAN and r²SCAN", "barrier_on_the_curves_eV": {"HSE06": 0.09, "DD-r²SCAN": 0.01, "HISS": 0.09, "r²SCAN": 0.07}, "Marcus's_barrier_eV": {"HSE06": 0.08, "DD-r²SCAN": 0.02, "HISS": 0.1, "r²SCAN": 0.08}, "absorbed_light_that_frees_the_carrier_eV": {"HSE06": 0.91, "DD-r²SCAN": 1.39, "HISS": 1.15, "r²SCAN": 0.47}, "doubts_on_the_cross_section": "The coupling was taken at a minimum beyond the stretch over which the curves follow one orbital, so it may be another orbital's.", "direct_multiphonon_cross_section_at_300_K_cm²": {"HSE06": 9.4e-16, "DD-r²SCAN": 1.8e-14, "HISS": 5.2e-16, "r²SCAN": 8.4e-16}, "its_range_among_the_hybrids_in_decades": 1.5, "in_HSE06": {"coupling_eV_per_u½Å": 0.047, "coupling_taken_at": "Cu_Zn(+1)", "Sommerfeld_factor_at_300_K": 1.0, "coefficient_at_300_K_cm³_per_s": 8.4e-09, "cross_section_cm²": {"150 K": 4.5e-16, "450 K": 1.4e-15}, "its_activation_energy_near_300_K_eV": 0.03}}, "agreement_between_methods": {"the_level_lies": {"in the gap's lower half": "HSE06, DD-r²SCAN, HISS and r²SCAN"}, "the_lower_barrier_on_the_curves_is": {"the hole's": "HSE06, DD-r²SCAN, HISS and r²SCAN"}, "the_electron's_capture_is": {"inverted": "HSE06, DD-r²SCAN, HISS and r²SCAN"}, "the_hole's_capture_is": {"not inverted": "HSE06, DD-r²SCAN, HISS and r²SCAN"}, "range_of_λ_among_the_hybrids_as_percent_of_its_mean": 23}, "atoms_in_HSE06": {"orbital_that_takes_the_carrier": "By Löwdin's projections at x = 0.5 and one k-point, which can make like atoms differ, it has 40% on Cu1 (mostly d), 23% on O4 (mostly p), 9% on O1 (mostly p) and 8% on O3 (mostly p), and 3% on the half of the atoms that is furthest from the defect.", "bonds_and_near_distances_that_change_most_Å_from_+1_to_0": ["O1–O4 3.08 → 3.28", "O2–O4 3.00 → 3.16", "O3–Cu1 1.892 → 2.002", "O1–Cu1 1.886 → 1.995", "O4–Cu1 1.892 → 1.999", "Zn2–O4 2.034 → 1.961", "Zn1–O4 2.051 → 1.978", "O4–Zn3 2.033 → 1.961"], "columns": "atom | place at x = 0, in Å from the defect's middle | move to x = 1, in Å | moments at x = 0 and 1, in μB | Bader charges likewise", "nearest_atoms": ["Cu1 | 0.00 0.00 0.00 | 0.01 0.07 0.09 | 1.02 0.81 | 1.40 1.24", "O1 | 1.62 -0.80 -0.53 | 0.02 -0.08 -0.03 | 0.16 0.03 | -1.24 -1.30", "O2 | 0.01 0.05 1.89 | 0.00 0.01 0.09 | 0.25 0.09 | -1.17 -1.26", "O3 | -1.62 -0.81 -0.54 | -0.01 -0.07 -0.03 | 0.14 0.02 | -1.25 -1.30", "O4 | 0.00 1.81 -0.54 | 0.00 0.14 -0.02 | 0.25 0.02 | -1.17 -1.30", "Zn1 | 0.00 1.92 -2.58 | 0.00 0.02 0.05 | 0.01 0.00 | 1.31 1.31", "Zn2 | -1.64 2.85 0.06 | 0.02 0.02 -0.01 | 0.01 0.00 | 1.31 1.31", "Zn3 | 1.65 2.85 0.06 | -0.02 0.02 -0.01 | 0.01 0.00 | 1.31 1.31"]}, "curves_in_HSE06": {"columns": "x | Q in u½Å | the cell's energy in eV above its own minimum, of Cu_Zn(+1) | of Cu_Zn(0). Brackets mark a point that the curve leaves out, as one charge's electrons are changing their state there or before it, and a dash one that wasn't obtained.", "points": ["-2.17 | -3.90 | 2.605 | (4.963)", "-1.62 | -2.91 | 1.409 | (3.355)", "-1.08 | -1.95 | 0.613 | (2.112)", "0.00 | 0.00 | 0.000 | (0.515)", "0.25 | 0.45 | 0.029 | 0.300", "0.50 | 0.90 | 0.111 | 0.133", "0.75 | 1.35 | 0.227 | 0.033", "1.00 | 1.80 | (0.309) | 0.000", "1.51 | 2.72 | (0.490) | 0.136", "2.08 | 3.74 | (0.935) | 0.592", "2.67 | 4.80 | (1.707) | 1.388", "3.32 | 5.96 | – | 2.583"]}, "host_crystal": {"primitive_cell_Å": ["3.2354 0.0000 0.0000", "-1.6177 2.8020 0.0000", "0.0000 0.0000 5.2115"], "supercell_matrix": [[2, 4, -1], [1, -3, -1], [-4, -3, -1]], "nearest_image_Å": 12.4, "means_over_directions_in_r²SCAN": {"optical_permittivity": 4.36, "static_permittivity": 9.08, "mean_longitudinal_optical_phonon_meV": 70}, "masses_of_one_band_and_valley_in_HSE06": {"electron": {"density_of_states": 0.25, "harmonic_mean": 0.25}, "hole": {"density_of_states": 1.7, "harmonic_mean": 0.7}}}, "notes_on_the_results": {"notes_with_values_in_HSE06_unless_they_name_another_method": ["In HSE06 the carrier changes its orbital on the defect between the minima. The curves keep to one orbital, so barriers beyond that change are less sure."]}, "run_times": ["HSE06 relaxation and search for lower electronic states in our DFT code, 3 runs (140 atoms): 39 to 61 s each on one H100.", "HSE06 in our DFT code: both charges' relaxations, the points of both curves, and the searches for lower electronic states (140 atoms): 298 s on one H100.", "HSE06 relaxation of the perfect supercell, and band edges in the primitive cell, in our DFT code (140 atoms): 13 s on one H200.", "HSE06 electron–phonon couplings with the band edges in our DFT code (140 atoms): 98 s on one H100.", "DD-r²SCAN in our DFT code: both charges' relaxations, the points of both curves, and the searches for lower electronic states (140 atoms): 369 s on one H100.", "DD-r²SCAN relaxation of the perfect supercell, and band edges in the primitive cell, in our DFT code (140 atoms): 17 s on one H200.", "HISS in our DFT code: both charges' relaxations, the points of both curves, and the searches for lower electronic states (140 atoms): 347 s on one H100.", "HISS relaxation of the perfect supercell, and band edges in the primitive cell, in our DFT code (140 atoms): 26 s on one H200.", "r²SCAN in our DFT code: both charges' relaxations, the points of both curves, and the searches for lower electronic states (140 atoms): 1,325 s on 32 vCPUs (AMD EPYC 9755).", "r²SCAN relaxation of the perfect supercell, and band edges in the primitive cell, in our DFT code (140 atoms): 12 s on 32 vCPUs (AMD EPYC)."]}